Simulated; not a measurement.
{"formula": "BaZn5", "space_group": "Cmcm", "property": "surface energy and work function", "of": {"face": "(1 1 0)", "terminations": ["half a plane of Zn, with Zn at 0.45 Å beneath it as cut", "half a plane of Zn, with Ba at 0.86 Å beneath it as cut"]}, "method": {"name": "r²SCAN on a slab", "program": "dft", "known_error": "In our r²SCAN tests, work functions were 0.2 eV too low on average and up to 0.7 (37 faces of 16 crystals), and five elements' mean surface energies within 21% of measurement; compounds' are untested."}, "notes": ["The surface stress is rough: in our test on one face of a metal, it went from 0.8 to 1.9 N/m with the mesh and the thickness.", "The cut leaves half of one plane on each side, and a face that ends in a whole plane can have very different values.", "The cut breaks 27.9 Ba–Zn (3.41 to 3.87 Å), 15.3 Zn–Zn (2.56 to 2.92 Å) and 5.6 Ba–Ba (3.79 Å) bonds per nm², for the two new faces together.", "The slab's two sides differ, so its energy and stress are their means, and any pair of numbers is in the order of the terminations.", "The slab is bare and stoichiometric. A learned potential (PET-OMat) chose its cut and starting positions, from which r²SCAN relaxed it, with its middle held. A reconstruction may have been missed, and no other thickness was tried."], "structure": {"cell": {"a": 10.789, "b": 8.289, "c": 5.27}, "sites": [["Ba", "4c", 0, 0.1646, 0.25], ["Zn", "4c", 0, 0.58, 0.25], ["Zn", "8e", 0.2978, 0, 0], ["Zn", "8g", 0.1942, 0.7716, 0.25]], "relaxed_in": "r²SCAN", "starting_structure": "a calculated one from the Materials Project", "slab": {"atoms": 48, "thickness_A": 13.1, "surface_cell": {"a": 6.8, "b": 10.54, "gamma": 90.0}}}, "values": {"mean_surface_energy_J_per_m2": 0.79, "work_function_eV": [3.22, 2.63], "mean_tensile_surface_stress_averaged_over_directions_N_per_m": 0.6, "outer_atoms_move_out_from_slab_middle_A": [{"Zn": -0.23}, {"Zn": -0.19}]}, "ground_state": {"method": "r²SCAN", "program": "dft", "energy_above_hull_meV_per_atom": 0, "magnetic_order": "none"}, "notes_on_the_results": {"notes": ["Another cut of this face gives 0.76 J/m², as the mean of its two sides."]}, "run_times": {"this_property": ["The learned potential PET-OMat, first guess at the structure, which DFT may not use (12 atoms): 8 s on 4 vCPUs (AMD EPYC).", "The learned potential PET-OMat, screening and relaxations of candidate slabs, 3 runs (at most 112 atoms): from 58 s (1 face) to 5.8 min (14 faces) on 16 vCPUs (AMD EPYC), summing to 8.1 min.", "r²SCAN relaxation in a fixed cell, 5 runs (cell with vacuum): from 25 s (24 atoms, 35 k-points, 4 steps) to 2.3 min (48 atoms, 24 k-points, 5 steps) on 16 vCPUs (AMD EPYC), summing to 5.4 min.", "r²SCAN single point, 9 runs: from 19 s (12 atoms, 832 k-points) to 2.2 min (48 atoms, 48 k-points, cell with vacuum) on 16 vCPUs (AMD EPYC), summing to 7.5 min.", "Together these used 5.6 vCPU-hours.", "These runs were for 5 cuts of its faces together."]}}